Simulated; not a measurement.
{"formula": "Y4AgTeSe2", "space_group": "P2/m", "property": "electric field gradients and quadrupole couplings", "method": {"name": "r²SCAN+rVV10", "program": "dft", "known_error": "In our tests on 74 crystals, 83 quadrupole couplings of various elements lay typically 10% from the measured ones, and within 25% four times in five, though small ones can be far off."}, "notes": ["The gradients are for atoms at rest. Vzz is the tensor's principal value of largest size. A site's number counts its element's sites in the structure's order.", "Spin–orbit coupling is left out, which can move the gradients at and beside Te. In our tests it moved some heavy elements' by next to nothing, and Bi's in Bi₂Se₃ by over half."], "caution": "Some of these results are doubtful; see the notes after them.", "structure": {"cell": {"a": 7.18, "b": 4.058, "c": 7.38, "beta": 108.03}, "sites": [["Ag", "1a", 0, 0, 0], ["Y", "2m", 0.2341, 0, 0.7328], ["Y", "2n", 0.2436, 0.5, 0.2576], ["Te", "1e", 0.5, 0.5, 0], ["Se", "1f", 0, 0.5, 0.5], ["Se", "1g", 0.5, 0, 0.5]], "relaxed_in": "r²SCAN+rVV10", "starting_structure": "a calculated one from the Alexandria database"}, "values": {"sites": {"Ag": {"Vzz_1e21_V_per_m2": -9.02, "asymmetry": 0.34, "Vzz_axis": "at 56° to its shortest bond (to Y)"}, "Y1": {"Vzz_1e21_V_per_m2": -2.23, "asymmetry": 0.46}, "Y2": {"Vzz_1e21_V_per_m2": 0.86, "asymmetry": 0.54}, "Te": {"Vzz_1e21_V_per_m2": 4.58, "asymmetry": 0.19}, "Se1": {"Vzz_1e21_V_per_m2": -2.3, "asymmetry": 1.0}, "Se2": {"Vzz_1e21_V_per_m2": -2.52, "asymmetry": 0.65}}}, "ground_state": {"method": "r²SCAN+rVV10", "program": "dft", "energy_above_hull_meV_per_atom": 66, "magnetic_order": "none"}, "notes_on_the_results": {"notes": ["By Löwdin's projections, Ag's d orbitals hold 9.73 electrons, and dxy + dx²−y² − (dxz + dyz)/2 − dz² is +0.02, with z along the axis of Vzz. These counts move charge from anions to cations, so they compare only between sites with like neighbours, and to about 0.03 electron. A positive imbalance makes Vzz more positive, but uneven p orbitals, which aren't counted, often outweigh it.", "At Y1, Y2, Te, Se1 and Se2, a coarser mesh of k-points may change the gradient by up to a quarter, or by 0.04 × 10²¹ V/m² where it is small.", "Where the asymmetry is near 1, Vzz's sign and axis say little."]}, "run_times": {"this_property": ["r²SCAN+rVV10 single point with electric field gradients, 2 runs (8 atoms): 25 s (972 k-points) and 43 s (1,936 k-points) on 16 vCPUs (AMD EPYC).", "r²SCAN+rVV10 single point (8 atoms, 420 k-points): 18 s on 16 vCPUs (AMD EPYC).", "Together these used 23 vCPU-minutes."]}}